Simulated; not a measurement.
{"reaction": "[VF₅(H₂O)]²⁻ + F⁻ ⇌ [VF₆]³⁻ + H₂O", "what": "Binding of F⁻, to give V(III) with 6 × fluoride, at a net charge of −3", "ligand": {"name": "fluoride", "as_a_neutral_molecule": "HF", "SMILES_without_its_movable_protons,_and_with_its_donors_numbered": "[F-:1]"}, "about": "An equilibrium in water at 25 °C and infinite dilution, of the sort that decides what wet etches, cleans and polishes dissolve and keep in solution. A complex here has one central atom, and is given in its lowest form found, with whatever number of bound waters that has. Ions and ligands are crossed to fill series, so many of these species would really precipitate, polymerise or react further, or form too slowly to be seen, and none of that is considered.", "series": ["Binding of F⁻, to give M(III) with 6 × fluoride, at a net charge of −3", "Binding of L, with a charge of −1, to give V(III) with 6 × L, at a net charge of −3", "Binding of F⁻, to give V(III) with n × fluoride, at a net charge of +3 − n"], "method": {"solvent": "There are two models of the water, both inside a continuum. The fuller one gives each solute 12 explicit outer waters, beyond any that are bound to its centre. The other has no outer waters. The continuum has no hydrogen bonds, and hydrates small or highly charged ions too weakly, so without outer waters a reaction that neutralises charge is often too favourable by many powers of ten.", "structures": "The learned potential OrbMol-v2, with a cheap continuum and corrections from DFT, searched the number of bound waters, the donors, the protons' places, the shape and the conformation. The lowest forms were then relaxed in B3LYP-D4 by PySCF, in C-PCM water with SMD's radii, with def2-SVP on H to F, def2-TZVP on heavier atoms (less the main groups' f functions), and diffuse functions on N, chalcogens and halogens. They were ranked by their free energy in ωB97M-V, the main method, less 8 kJ/mol for each bound water, which is our estimate of its gain from outer waters. The lowest was given outer waters, as were any close second and any likely form with one or two more bound waters, which may last only among outer ones. The lowest of those was then taken, by that method and the potential's vibrations, or by DFT's own where those were in doubt. It's used in every method. The model with no outer waters uses the form from which that cluster was begun, which needn't be its own lowest. Except under its clusters, a species is described below as it is with no outer waters.", "outer_waters": "The learned potential searched about 250 arrangements of the outer waters on that form, and B3LYP-D4 relaxed the whole of the likeliest cluster in which the solute keeps its protons and ligands. Its vibrations are from one-sided differences of DFT's forces, less the potential's estimate of their anharmonic error. A solute X has the chemical potential of X(H₂O)₁₂, less that of (H₂O)₁₂ at a twelfth of the liquid's concentration. One minimum so stands for the liquid's many arrangements. Bound waters may come off as it relaxes, which leaves more than 12 outer ones, and those further ones are subtracted at water's own chemical potential. The solute's conformation isn't searched again among the waters, so it may keep an inner hydrogen bond that they would really open. A free ligand, or an ion with only water's ligands, usually has the mean of two or three independent searches. Any CCSD(T) value with outer waters is ωB97M-V's, plus what CCSD(T) changes in the reaction without them, in which each proton is for this counted as H₃O⁺ less H₂O. There is none if a species has another form among the waters.", "free_energies": "All methods share the terms for nuclear motion: a rigid rotor with B3LYP-D4's unscaled harmonic vibrations, from differences of its forces, with Grimme's free-rotor entropy for modes under about 100 cm⁻¹. Small imaginary wavenumbers, which waters' nearly free turns often give, count as real. The terms include the spin's multiplicity and the symmetry number, which for a complex and its clusters is that of its donors on the nearest ideal polyhedron, halved if it's chiral and its ligand isn't. A linear complex has the whole molecule's, if that is larger. Other forms, conformers and orbital degeneracy aren't counted. Solutes are at 1 mol/L, and water is the pure liquid.", "stand_ins": "So it searched again, with a closed-shell element standing in for the centre, for the forms and outer waters of [VF₅(H₂O)]²⁻, and for the forms and outer waters of [VF₆]³⁻. DFT relaxed both results with the real element, and the second was taken if it was clearly lower or a new form.", "energies": "Final energies are single points by PySCF, in the def2-TZVPD basis with density fitting, in SMD's continuum of water at 25 °C, with SMD18's radii for Br and I and at least 2 Å for each metal. Elements past Kr have def2's scalar-relativistic core potentials, and there is no other relativity, no spin–orbit coupling and no counterpoise correction. The second continuum is C-PCM, with 1.2 times the van der Waals radii (1.32 Å for H, and at least 2.4 Å for metals) and no surface tensions. The values in a vacuum are on the same structures. There most ions with two or more negative charges don't bind their last electrons, which only the basis holds in. Open shells are unrestricted. Several fillings of the centre's open shell were tried where its levels lie close.", "water": "With outer waters, a water molecule's chemical potential is the step from (H₂O)₁₂ to (H₂O)₁₃, by the means of about 16 searches of each. Without them, it's that of one molecule in the continuum, at 55.34 mol/L.", "properties": "Charges, spins and Wiberg's bond orders are of ωB97M-V's orbitals in SMD, in intrinsic atomic orbitals that are built on the free atoms' Hartree–Fock orbitals. The frontier levels are that calculation's too, where the lowest empty one is often a diffuse state, and the dipole is about the centre of mass.", "tests": "Of 464 species that were searched again with twice the starts, 13 came out over 14 kJ/mol lower with outer waters, which is 2.5 powers of ten in a constant, and 13 as much higher. The largest fall was 25 kJ/mol. Of 925 searches of outer waters on ions that had several, 1 ended over 25 kJ/mol above their middle one, or the lower of two. Such a stray is left out, but wouldn't be noticed in a complex with a ligand, which nearly always has only one. In 189 reactions with no outer waters, ωB97M-V/def2-QZVPPD was 2.9 kJ/mol from the main method on average (4.2% of their free energies' mean size). In 189 reactions with no outer waters, ωB97M-V by Psi4 was 0.9 kJ/mol from the main method on average (1.3% of their free energies' mean size).", "runs": "The runs below include those on rival forms, whose warnings needn't apply to the forms that are used."}, "results": [{"model": "with 12 outer waters", "equation": "[VF₅(H₂O)]²⁻ + F⁻ ⇌ [VF₆]³⁻ + H₂O", "known_error": "Against 553 binding constants that were measured, or follow from measured constants, ωB97M-V's values with 12 outer waters were 2.5 powers of ten off on average (50% of their mean size), with a mean error of +1.8. The other methods' average misses were: PBE0-D3(BJ) 3.3, r²SCAN-D4 2.9, CCSD(T) 2.5 (on 131). Between like-charged cases that differ only in the ion or the ligand, the 2741 changes were off by 67% of their measured mean size, and 92% of the 1754 of a power of ten or more had the right sign. Within one oxidation state, the 2708 changes were off by 67% of their measured mean size, and 92% of the 1736 of a power of ten or more had the right sign. The check of ωB97M-V, whose marks were 2 powers of ten, 50% and 85%, was missed. For the 270 with a ligand that we class, like this one, as binding by one donor, the mean error was +0.3, with a standard deviation of 1.9. For the 44 with this ligand, the mean error was +0.1, with a standard deviation of 1.5. Too few have this case's charges or this ion to give an error for those.", "scatter": "Independent searches of one solute's outer waters scatter by about 6 kJ/mol, which here is a standard deviation of about 1.5 in the value.", "log₁₀ K of binding": {"ωB97M-V": -3.7, "PBE0-D3(BJ)": -4.6, "r²SCAN-D4": -4.9}, "agreement": "The 3 methods agree in sign, and span 1.2, or 32% of ωB97M-V's value. They share the structures and the model of the water, whose errors aren't in that spread."}, {"model": "with no outer waters", "equation": "[VF₅(H₂O)]²⁻ + F⁻ ⇌ [VF₆]³⁻ + H₂O", "known_error": "Against 553 binding constants that were measured, or follow from measured constants, ωB97M-V's values with no outer waters were 9.3 powers of ten off on average (185% of their mean size), with a mean error of +9.3. The other methods' average misses were: PBE0-D3(BJ) 10.0, r²SCAN-D4 10.1, LC-ωPBE-D3(BJ) 10.4, CCSD(T) 9.1 (on 188). Between like-charged cases that differ only in the ion or the ligand, the 2741 changes were off by 121% of their measured mean size, and 93% of the 1754 of a power of ten or more had the right sign. Within one oxidation state, the 2708 changes were off by 120% of their measured mean size, and 93% of the 1736 of a power of ten or more had the right sign. The check of ωB97M-V, whose marks were 2 powers of ten, 50% and 85%, was missed. For the 270 with a ligand that we class, like this one, as binding by one donor, the mean error was +6.9, with a standard deviation of 5.1. For the 44 with this ligand, the mean error was +14.4, with a standard deviation of 3.7. Too few have this case's charges or this ion to give an error for those.", "log₁₀ K of binding": {"ωB97M-V": 6.2, "PBE0-D3(BJ)": 5.6, "r²SCAN-D4": 5.7, "LC-ωPBE-D3(BJ)": 5.2}, "agreement": "The 4 methods agree in sign, and span 1.0, or 16% of ωB97M-V's value. They share the structures and the model of the water, whose errors aren't in that spread.", "in_another_continuum": {"ωB97M-V in C-PCM": 5.2}}], "free_energy's_parts_kJ_per_mol": {"ωB97M-V energy in a vacuum": 584.4, "ωB97M-V SMD solvation": -622.3, "B3LYP-D4 nuclear motion, with spin and symmetry": 2.8, "total with no outer waters": -35.2, "ωB97M-V change to the model with outer waters": 56.2, "total with 12 outer waters": 21.1}, "species": [{"species": "[VF₅(H₂O)]²⁻", "spin": "triplet", "spins_tried": ["triplet"], "ωB97M-V_⟨S²⟩": 2.005, "coordination_number": 6, "shape": "octahedral", "opposite_each_other": ["F and F", "F and F", "F and H₂O"], "bonds_to_the_centre": [{"donor": "F", "B3LYP-D4_lengths_Å": [1.93, 1.931, 1.931, 1.932, 1.971], "ωB97M-V_bond_orders": [0.46, 0.46, 0.46, 0.46, 0.41]}, {"donor": "H₂O", "B3LYP-D4_lengths_Å": [2.207], "ωB97M-V_bond_orders": [0.21]}], "ωB97M-V_charges_e": {"V": 1.54, "F, on average": -0.73, "H₂O": 0.11}, "ωB97M-V_spin_on_the_centre": 1.9, "most_positive_proton": {"on": "O", "ωB97M-V_charge_e": 0.426, "B3LYP-D4_bond_length_Å": 0.971}, "ωB97M-V_levels_eV": {"highest filled": -8.082, "lowest empty": 0.923}, "ωB97M-V_dipole_D": 9.71, "ωB97M-V_SMD_solvation_energy_kJ_per_mol": -956.8, "B3LYP-D4_zero_point_energy_kJ_per_mol": 86.2, "symmetry_number": 4, "searched": {"relaxations by the learned potential": 352, "constitutions ranked by DFT": 7, "forms that DFT began to relax": 16}, "other_forms": [{"form": "[VF₅]²⁻", "spin": "triplet", "shape": "trigonal bipyramidal", "donors": {"F": 5}, "free_energy_above_it_with_no_outer_waters_kJ_per_mol": {"ωB97M-V": 13.8, "PBE0-D3(BJ)": 5.7, "r²SCAN-D4": 13.3, "LC-ωPBE-D3(BJ)": 7.2}}], "its_clusters_with_outer_waters": [{"hydrogen_bonds_given_to_the_outer_waters": 2, "hydrogen_bonds_taken_from_them": 9, "ωB97M-V_charge_on_them_e": -0.42, "B3LYP-D4_bonds_to_the_centre_Å": {"F": [1.906, 1.939, 1.941, 1.954, 1.989], "H₂O": [2.115]}, "ωB97M-V_chemical_potential_less_that_with_no_outer_waters_kJ_per_mol": -71.9}]}, {"species": "F⁻", "spin": "singlet", "ωB97M-V_most_negative_donor's_charge_e": -1.0, "ωB97M-V_levels_eV": {"highest filled": -10.196, "lowest empty": 3.901}, "ωB97M-V_dipole_D": 0.0, "ωB97M-V_SMD_solvation_energy_kJ_per_mol": -358.7, "B3LYP-D4_zero_point_energy_kJ_per_mol": 0.0, "symmetry_number": 1, "its_clusters_with_outer_waters": [{"hydrogen_bonds_given_to_the_outer_waters": 0, "hydrogen_bonds_taken_from_them": 5, "ωB97M-V_charge_on_them_e": -0.36, "ωB97M-V_chemical_potential_less_that_with_no_outer_waters_kJ_per_mol": -73.5}, {"hydrogen_bonds_given_to_the_outer_waters": 0, "hydrogen_bonds_taken_from_them": 4, "ωB97M-V_charge_on_them_e": -0.35, "ωB97M-V_chemical_potential_less_that_with_no_outer_waters_kJ_per_mol": -68.4}, {"hydrogen_bonds_given_to_the_outer_waters": 0, "hydrogen_bonds_taken_from_them": 4, "ωB97M-V_charge_on_them_e": -0.33, "ωB97M-V_chemical_potential_less_that_with_no_outer_waters_kJ_per_mol": -70.5}]}, {"species": "[VF₆]³⁻", "spin": "triplet", "spins_tried": ["triplet"], "ωB97M-V_⟨S²⟩": 2.004, "coordination_number": 6, "shape": "octahedral", "bonds_to_the_centre": [{"donor": "F", "B3LYP-D4_lengths_Å": [1.972, 1.972, 1.974, 1.974, 1.974, 1.974], "ωB97M-V_bond_orders": [0.4, 0.4, 0.4, 0.4, 0.4, 0.4]}], "ωB97M-V_charges_e": {"V": 1.57, "F, on average": -0.76}, "ωB97M-V_spin_on_the_centre": 1.89, "ωB97M-V_levels_eV": {"highest filled": -7.703, "lowest empty": 1.187}, "ωB97M-V_dipole_D": 0.01, "ωB97M-V_SMD_solvation_energy_kJ_per_mol": -1907.1, "B3LYP-D4_zero_point_energy_kJ_per_mol": 25.1, "B3LYP-D4_symmetric_stretch_of_the_bonds_to_the_centre_cm⁻¹": 463, "symmetry_number": 24, "searched": {"relaxations by the learned potential": 352, "constitutions ranked by DFT": 2, "forms that DFT began to relax": 3}, "B3LYP-D4_harmonic_wavenumbers_cm⁻¹": "141 143 173 220 224 226 252 257 263 279 286 412 425 425 463", "B3LYP-D4_atoms_Å": "V 0.000 0.000 0.000; F 1.245 1.476 -0.406; F 1.521 -1.248 0.127; F -0.159 -0.399 -1.927; F -1.245 -1.477 0.405; F 0.159 0.398 1.927; F -1.521 1.248 -0.126", "its_clusters_with_outer_waters": [{"hydrogen_bonds_given_to_the_outer_waters": 0, "hydrogen_bonds_taken_from_them": 10, "ωB97M-V_charge_on_them_e": -0.69, "B3LYP-D4_bonds_to_the_centre_Å": {"F": [1.933, 1.934, 1.94, 1.962, 1.992, 2.021]}, "ωB97M-V_chemical_potential_less_that_with_no_outer_waters_kJ_per_mol": -95.5}], "the_first_cluster's_B3LYP-D4_atoms_Å": "V 0.000 0.000 0.000; F 1.272 1.239 -0.902; F 1.183 -1.495 -0.359; F -0.881 -0.375 -1.713; F -1.301 -1.261 0.896; F 0.846 0.323 1.708; F -1.213 1.468 0.337; O -3.502 0.071 -2.028; H -3.796 -0.116 -1.110; H -2.541 -0.141 -1.988; O 0.126 2.954 -2.648; H -0.816 2.946 -2.367; H 0.574 2.378 -1.985; O 3.440 -0.054 2.103; H 3.752 0.226 1.213; H 2.471 0.135 2.050; O -3.877 -0.515 0.713; H -2.936 -0.787 0.833; H -4.393 -1.311 0.909; O 2.523 -2.644 1.569; H 2.028 -2.290 0.784; H 3.003 -1.843 1.883; O -0.033 -2.810 2.760; H -0.500 -2.204 2.143; H 0.903 -2.772 2.460; O 3.855 0.773 -0.550; H 2.898 0.976 -0.709; H 4.313 1.619 -0.664; O -2.496 2.730 -1.583; H -2.980 1.951 -1.930; H -2.030 2.340 -0.802; O -0.150 0.546 -4.138; H -0.006 1.468 -3.835; H -0.402 0.100 -3.299; O -1.051 -5.098 1.487; H -0.659 -4.365 2.015; H -1.427 -4.625 0.713; O 4.156 -4.738 0.886; H 3.650 -5.531 1.114; H 3.564 -3.985 1.133; O -1.953 -3.412 -0.593; H -1.727 -2.592 -0.096; H -2.907 -3.350 -0.750"}], "run_times": ["a search by a learned potential (OrbMol-v2, with a cheap continuum), with single points and forces by B3LYP-D4 in C-PCM water in PySCF, 2 runs (7 to 9 atoms): 75 to 86 s each on 8 vCPUs (AMD EPYC, Intel Xeon).", "relaxation of the likeliest forms by B3LYP-D4 in C-PCM water, in PySCF, 5 runs (6 to 9 atoms): 46 to 623 s each on 8 vCPUs (AMD EPYC, Intel Xeon).", "a search by a learned potential (OrbMol-v2, with a cheap continuum and a closed-shell stand-in for the centre), with single points and forces by B3LYP-D4 in C-PCM water in PySCF, 2 runs (7 to 9 atoms): 54 to 139 s each on 8 vCPUs (Intel Xeon).", "a search by a learned potential (OrbMol-v2, with a cheap continuum), with single points by B3LYP-D4 in C-PCM water in PySCF (3 atoms): 18 s on 8 vCPUs (AMD EPYC).", "relaxation of the likeliest forms by B3LYP-D4 in C-PCM water, in PySCF (3 atoms): 17 s on 4 vCPUs (AMD EPYC).", "vibrations by B3LYP-D4 in C-PCM water, in PySCF, 5 runs (3 to 9 atoms): 5 to 276 s each on 4 vCPUs (AMD EPYC, Intel Xeon).", "def2-TZVPD single points in PySCF, in four functionals in SMD water, and in ωB97M-V also in C-PCM and a vacuum, 7 runs (1 to 9 atoms): 8 to 372 s each on 4 vCPUs (AMD EPYC, Intel Xeon).", "a search of outer waters by a learned potential (OrbMol-v2, with a cheap continuum), 5 runs (37 to 45 atoms): 409 to 746 s each on 32 vCPUs (AMD EPYC).", "relaxation with outer waters by B3LYP-D4 in C-PCM water, in PySCF, 7 runs (37 to 45 atoms): 219 to 4,998 s each on 16 vCPUs (AMD EPYC, Intel Xeon).", "a search of outer waters by a learned potential (OrbMol-v2, with a cheap continuum), with a closed-shell stand-in for the centre, 2 runs (43 to 45 atoms): 927 to 1,069 s each on 32 vCPUs (AMD EPYC).", "vibrations with outer waters by B3LYP-D4 in C-PCM water, in PySCF, 7 runs (37 to 45 atoms): 590 to 1,827 s each on 32 vCPUs (AMD EPYC, Intel Xeon).", "def2-TZVPD single points in PySCF, in three functionals in SMD water, 2 runs (43 to 45 atoms): 996 to 1,567 s each on 16 vCPUs (AMD EPYC, Intel Xeon).", "single point by B3LYP-D4 in C-PCM water, in PySCF (1 atoms): 10 s on 4 vCPUs (AMD EPYC).", "def2-TZVPD single points in PySCF, in three functionals in SMD water, 3 runs (37 atoms): 510 to 528 s each on 8 vCPUs (AMD EPYC)."]}